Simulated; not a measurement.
{"property": "XPS core-level shifts at a defect", "host": "bixbyite Sc₂O₃", "formula": "Sc2O3", "space_group": "Ia-3", "defect": "a vacancy of Sc", "symbol": "v_Sc(-3)", "charge": -3, "series": ["Core-level shifts of the host's atoms around native defects in bixbyite Sc₂O₃"], "method": "Every value is calculated by DFT, and not measured, in the plane-wave PAW program VASP 6.6.1. The cell has 160 sites, on a lattice from r²SCAN in our DFT code, with one mean-value k-point, a cutoff of 410 eV and the PAW files O and Sc_sv. The start is the lowest state of this charge in an earlier search of many sites, shapes and spins, in r²SCAN and HSE06. Its relaxation is in the meta-GGA r²SCAN, as a closed shell. That state's bonds, charges and core levels are used to choose at most three atoms, within 5.5 Å of the defect. On that structure, r²SCAN, the screened hybrid HSE06 and the GGA PBEsol give each one's binding energy as the difference of two total energies (ΔSCF), without and with a whole core hole. Its electron leaves the cell, the valence electrons relax, and the atoms and the other core electrons are held. The hole has no spin, and there is no spin–orbit coupling. Such an energy holds a constant of the PAW file, so only its shift is given, from a reference in the same supercell. Our own code aligns each cell with the perfect one by its far atoms' core levels, and takes out the potential of a charged defect's images, as Kumagai and Oba's point charges (Phys. Rev. B 89, 195205) in the crystal's calculated static permittivity. Bader charges are from critic2, with the smooth valence density summed in the whole density's basins, so they can differ from all-electron ones. The warm-ups start from neutral atoms' density, which in a charged cell draws a harmless warning from VASP's mixer (BRMIX).", "definitions": "A positive shift is to a higher binding energy. It's that between two peaks of one sample, with one Fermi level, in the limit of few defects. A defect that moves the Fermi level also moves all the peaks together, which isn't counted. A charged defect's own potential is counted, with no screening by free carriers or by a nearby defect of the other sign. The initial-state part is from the Kohn–Sham core level in the ground state, and the screening part is the rest, which is negative where the electrons screen the hole better than at the reference. The final state is the one that an SCF with a closed shell reached, and there are no satellites, widths or intensities. Few atoms lie beside a dilute defect, so a shift doesn't show that its peak could be seen. A small v is a vacancy.", "lab_check": "This method missed its lab check, whose mark was a mean miss of 25%. On 36 shifts of a host's atom with one or two known bonds changed, r²SCAN's mean miss was 0.63 eV, or 56% of the measured shifts' mean size (59% in HSE06 and 52% in PBEsol). Of the 34 that were measured at 0.3 eV or more, it gave 33 the right sign and 1 almost no shift, but it gave the smaller shift of Si–H in silicon the wrong sign. All are lines of O, C, Si, Ge or As, so no metal's line was checked, and none was measured at a lone defect in a bulk crystal. They are of the same bond at a surface, at an interface or in a film, where its strain, screening and charge differ. Our shift was too large in 13 of the 14 where our defect was charged (mostly O–H), and too small in 15 of the 22 where it was neutral. On 6 shifts between two forms of a guest, mostly in heavily doped or implanted samples, r²SCAN's mean miss was 2.55 eV (89%), with every sign right. Most of that miss is from two shifts in SiO₂ between forms of opposite charge, which it made about 2.5 times too large.", "known_error": "In our tests in r²SCAN, a cell about twice as large moved 35 shifts at 16 charged defects by a mean 0.02 eV (1.5% of their mean size) and at most 0.08, and 12 shifts at 6 neutral ones by a mean 0.04 eV (6%) and at most 0.15, at a deep defect in silicon. A cutoff of 600 eV with harder PAW files for the light elements moved 20 shifts by a mean 0.01 eV (0.7%). Like atoms' core levels in the perfect cells differ by up to 0.04 eV, and mostly by under 0.01, so a shift of under 0.1 eV means little. Searching 61 defects again, with three times the random moves, found a lower state at 7 of their 183 stable charges (4%).", "lines": [{"line": "O 1s", "atom": "O1", "which": "the O whose bonds the defect changes most, or one of several such, which is on or near a site of its own, 2.4 Å from the nearest part of the defect", "neighbours_in_r²SCAN": "3 Sc at 1.97 to 2.08 Å", "Bader_charge_in_r²SCAN_e": -1.31, "against": "the line of O in the perfect crystal", "shift_eV": {"r²SCAN": -1.37, "HSE06": -1.47, "PBEsol": -1.31}, "agreement_between_methods": "The three methods agree on the sign. They span 0.16 eV, or 12% of their mean size.", "parts_in_r²SCAN_eV": {"initial_state": -1.32, "screening": -0.05}, "alignment_and_images_included_in_r²SCAN_eV": -0.69, "reference_sites_in_r²SCAN": [{"neighbours": "4 Sc at 2.08 to 2.16 Å", "Bader_charge_e": -1.38}]}, {"line": "Sc 2p", "atom": "Sc11", "which": "of the Sc at and around the defect, the one with the largest initial-state shift, which is on or near a site of its own, 3.2 Å from the nearest part of the defect", "neighbours_in_r²SCAN": "6 O at 1.99 to 2.23 Å", "Bader_charge_in_r²SCAN_e": 2.06, "against": "the line of Sc on the same kind of site in the perfect crystal", "shift_eV": {"r²SCAN": -0.98, "HSE06": -1.04, "PBEsol": -0.94}, "shift_from_the_mean_line_of_all_its_sites_eV": {"r²SCAN": -1.01, "HSE06": -1.07, "PBEsol": -0.97}, "agreement_between_methods": "The three methods agree on the sign. They span 0.10 eV, or 10% of their mean size.", "parts_in_r²SCAN_eV": {"initial_state": -0.97, "screening": -0.01}, "alignment_and_images_included_in_r²SCAN_eV": -0.67, "reference_sites_in_r²SCAN": [{"share": 0.25, "neighbours": "6 O at 2.12 Å", "Bader_charge_e": 2.08, "shift_from_the_mean_eV": 0.07}, {"is_this_atom's": true, "share": 0.75, "neighbours": "6 O at 2.08 to 2.16 Å", "Bader_charge_e": 2.07, "shift_from_the_mean_eV": -0.02}]}], "structure_in_r²SCAN": {"shape": "A 6-fold site of Sc is empty. The empty site of Sc is of kind 1 of 2, which has 6 O at 2.12 Å in the perfect crystal.", "largest_force_eV_per_Å": 0.03, "triplet_above_the_closed_shell_at_this_structure_and_k_point_eV": 4.48, "nearest_and_most_shifted_atoms": {"columns": "atom, x, y and z (Å from the defect's middle), Bader charge (e), and initial-state shift (eV; O 1s and Sc 2p) from its own site in the perfect crystal, or for one of the defect's own atoms from its reference", "rows": ["O1 -1.405 1.123 1.575 -1.31 -1.32", "O2 1.405 -1.122 -1.575 -1.31 -1.32", "O3 1.124 -1.575 1.406 -1.31 -1.32", "O4 -1.124 1.575 -1.407 -1.31 -1.32", "O5 1.578 1.406 1.124 -1.31 -1.32", "O6 -1.578 -1.406 -1.124 -1.31 -1.32", "Sc7 0.029 2.406 2.084 +2.06 -0.97", "Sc8 -2.406 2.084 0.028 +2.06 -0.97", "Sc9 2.406 -2.084 -0.028 +2.06 -0.97", "Sc10 -0.029 -2.406 -2.084 +2.06 -0.97", "Sc11 2.085 -0.028 2.406 +2.06 -0.97", "Sc12 -2.084 0.028 -2.406 +2.06 -0.97", "Sc13 -2.795 0.024 2.448 +2.05 -0.82", "Sc14 2.795 -0.024 -2.448 +2.05 -0.82", "Sc15 0.024 -2.448 2.795 +2.05 -0.82", "Sc16 -0.024 2.448 -2.795 +2.05 -0.82"]}, "primitive_cell_Å": ["4.9169 4.9169 4.9169", "4.9169 -4.9169 -4.9169", "-4.9169 4.9169 -4.9169"], "supercell_matrix": [[1, 2, 1], [-2, -1, -1], [-1, 0, 1]], "nearest_image_Å": 13.9}, "run_times": ["r²SCAN relaxation in VASP, with core levels and a triplet's single point (159 atoms): 1,462 s on 16 vCPUs (AMD EPYC).", "r²SCAN relaxation of the perfect cell in VASP, with core levels (160 atoms): 527 s on 16 vCPUs (AMD EPYC).", "r²SCAN single point in VASP, and its Bader charges in critic2, 2 runs (159 to 160 atoms): 238 to 358 s each on 16 vCPUs (AMD EPYC).", "r²SCAN single points without a core hole and with each, in VASP, from a semilocal warm-up, 3 runs (159 to 160 atoms): 602 to 1,890 s each on 16 vCPUs (AMD EPYC).", "HSE06 single point without a core hole, in VASP, from a semilocal warm-up, 2 runs (159 to 160 atoms): 1,832 to 1,917 s each on 16 vCPUs (AMD EPYC, Intel Xeon).", "HSE06 single point with a core hole, in VASP, from a semilocal warm-up, 5 runs (159 to 160 atoms): 1,684 to 2,953 s each on 16 vCPUs (AMD EPYC).", "PBEsol single points without a core hole and with each, in VASP, from a semilocal warm-up, 3 runs (159 to 160 atoms): 610 to 1,525 s each on 16 vCPUs (AMD EPYC).", "PBEsol single point without a core hole, in VASP, from a semilocal warm-up (160 atoms): 157 s on 16 vCPUs (AMD EPYC)."]}